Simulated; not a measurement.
{"formula": "CaScRuO6", "space_group": "P-31c", "property": "electric field gradients and quadrupole couplings", "method": {"name": "r²SCAN", "program": "dft", "known_error": "In our tests on 74 crystals, none a known magnet or with a U, 83 quadrupole couplings lay typically 10% from the measured ones, but small ones can be far off, and in four salts with nearly degenerate d orbitals Fe's Mössbauer splittings were mostly 1.6 to 3 times too large."}, "notes": ["The gradients are for atoms at rest. Vzz is the tensor's principal value of largest size. A coupling is the size of eQVzz/h, for the isotope's tabulated quadrupole moment Q (Stone, IAEA, INDC(NDS)-0833, 2021).", "The gradients are those of the magnetic state, whose order, uneven filling of the orbitals or slight distortion can give a site a gradient or an asymmetry that the structure's symmetry forbids. Where it makes a site's atoms differ, the largest is given. An NQR line leaves out the hyperfine field of that order, which would split it.", "The remaining notes are on the crystal's structure and ground state.", "Without a U, r²SCAN can turn an insulating oxide or halide with moments into a metal.", "r²SCAN can give a metal moments that are too large, or that the real one lacks, and can choose the wrong order."], "caution": "Some of these results are doubtful; see the notes after them.", "values": {"sites": {"Ca": {"Vzz_1e21_V_per_m2": -0.68, "asymmetry": 0.0, "isotope": "43Ca", "quadrupole_coupling_size_MHz": 0.666, "highest_NQR_line_MHz": 0.143}, "Sc": {"Vzz_1e21_V_per_m2": 1.23, "asymmetry": 0.0, "Vzz_axis": "along c", "isotope": "45Sc", "quadrupole_coupling_size_MHz": 6.54, "highest_NQR_line_MHz": 1.4}, "Ru": {"Vzz_1e21_V_per_m2": 3.01, "asymmetry": 0.0, "isotope": "101Ru", "quadrupole_coupling_size_MHz": 33.4, "highest_NQR_line_MHz": 10.0}, "O": {"Vzz_1e21_V_per_m2": -3.86, "asymmetry": 0.76, "isotope": "17O", "quadrupole_coupling_size_MHz": 2.39, "highest_NQR_line_MHz": 0.658}}}, "structure": {"cell": {"a": 5.239, "c": 9.797}, "sites": [["Ca", "2b", 0, 0, 0], ["Sc", "2c", "1/3", "2/3", 0.25], ["Ru", "2d", "2/3", "1/3", 0.25], ["O", "12i", 0.0291, 0.3781, 0.642]], "relaxed_in": "r²SCAN", "starting_structure": "a calculated one from the Alexandria database"}, "ground_state": {"method": "r²SCAN", "program": "dft", "energy_above_hull_meV_per_atom": 150, "magnetic_order": "ferromagnetic"}, "notes_on_the_results": {"notes": ["At Ca, Ru and O, a coarser mesh of k-points may change the gradient by up to a quarter, or by 0.04 × 10²¹ V/m² where it is small.", "The remaining notes are on the crystal's structure and ground state.", "The Ru ions lie on a symmetry axis and, by a rough count from the net moment, may have their d level partly filled. Uniform strains that split it led to no clearly lower state, but no run started from a Jahn–Teller distortion that alternates from ion to ion. So r²SCAN could have missed a gap that needs such a distortion, or an order of the orbitals or charges.", "The ground state leaves out spin–orbit coupling, which is strong on Ru, and can change or remove the moments, and with them the order and any gap."]}, "run_times": {"this_property": ["r²SCAN single point with electric field gradients, 2 runs (18 atoms, spin-polarised): 24 s (500 k-points) and 43 s (1,008 k-points) on 16 vCPUs (AMD EPYC)."]}}